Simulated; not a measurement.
{"material": "P6₃/mmc Pt₂B(10-10) on Fm-3m ScSe(100)", "family": "joints between two conductors", "design": {"substrate": "ScSe", "film": "Pt2B", "fit": 1}, "method": "One abrupt interface between two stoichiometric slabs in vacuum, at 0 K, with the film strained to the substrate. Indices are on the axes of each space group's standard setting. Each crystal was relaxed beforehand in r²SCAN+rVV10 in VASP. The learned potential PET-MAD ranked its faces and endings, and with D3 chose the arrangement, and but for magnetic metals and some other magnets set the film's thinning and inner displacements and each slab's far face, which DFT holds as they are. r²SCAN+rVV10 in our DFT code (PAW, 480 eV, dipole correction) relaxed up to 6 Å on each side of the interface, and the same atoms of each slab alone, for up to three pairs of endings. The values are those of the pair with the highest work of separation less the cost of its two cuts, which is the potential's less what the bare slabs gain in DFT.", "check_against_measurements": {"summary": "The works were compared with published values for 30 pairs. The 6 pairs of solid elements, whose values rest on estimated surface energies, were 0.27 J/m² off (root mean square), but the 24 of a metal on a carbide, nitride or boride, mostly measured as liquid drops and then raised by 28% (the median by which the solid metals' calculated surface energies exceed their liquids' measured surface tensions), were 1.3 J/m² too high on average, and their differences hardly beat predicting none (1.15 against 1.26 J/m²). The work functions of 41 faces, nearly all of elements, were 0.31 eV off, and 0.11 eV too low on average. Works between other compounds, and the distance, are unchecked. About a fifth of the library was added after this comparison: most of its magnets, ordered alloys and semimetals, every crystal of over 24 atoms, and those with Pr, Nd or a noble gas.", "properties": {"work of separation": {"bar": "missed, with an error in a change of 1.18 J/m², against a bar of 0.45 and 1.44 for predicting no change", "least_change_taken_as_resolved": "1.45 J/m²"}, "contact potential": {"bar": "missed, with an error in a change of 0.41 eV, against a bar of 0.30 and 0.82 for predicting no change", "least_change_taken_as_resolved": "0.45 eV"}}}, "warnings": ["Nothing tests whether the two crystals would react, or whether this interface could be grown. Other faces, endings or oxygen contents can give very different values."], "caution": "Some of these results are doubtful; see the notes after them.", "substrate": {"formula": "ScSe", "space_group": "Fm-3m", "lattice_lengths_A": [5.454, 5.454, 5.454], "face": "(100)", "cells_in_the_ending": 1, "outer_planes_before_relaxing": "ScSe, ScSe at 2.7 Å", "bare_work_function_eV": 3.05}, "film": {"formula": "Pt2B", "space_group": "P6_3/mmc", "lattice_lengths_A": [2.923, 2.923, 10.326], "face": "(10-10)", "cells_in_the_ending": 1, "outer_planes_before_relaxing": "Pt₂B, Pt₂B at 0.8 Å, Pt₂B at 2.5 Å", "note": "The lattice lengths are the unstrained crystal's, and the bare levels the strained film's.", "bare_work_function_eV": 5.32}, "fit": "3 cells of Pt₂B(10-10) on 6 of ScSe(100), with [1-210] along [01-3], in 89.2 Å² and 150 atoms; the film is strained by +2.2% and −3.6% in the plane and +1.5% along its normal", "values": {"work_of_separation_J_per_m2": 2.38, "shortest_distance_across_A": 2.51, "contact_potential_eV": 2.27}, "standard_errors": {}, "definitions": {"work_of_separation_J_per_m2": "The energy to part the interface into two relaxed slabs, with the film still strained.", "shortest_distance_across_A": "The shortest distance between an atom of the substrate and one of the film.", "contact_potential_eV": "The film's work function less the substrate's, on the bare faces that join."}, "search": ["the learned potential PET-MAD, with D3's dispersion, relaxed 32 placings, and has a work of separation of 2.38 J/m² for this one", "ScSe ends, before relaxing and in one cell of its face, in ScSe, ScSe at 2.7 Å", "Pt₂B ends, before relaxing and in one cell of its face, in Pt₂B, Pt₂B at 0.8 Å, Pt₂B at 2.5 Å"], "other_endings": [], "bonding": "shortest distance across 2.51 Å (Pt–Sc, the film's atom first); contacts within 1.17 times their covalent radii and 0.7 Å of both atoms' shortest: Pt–Sc 20.2 per nm² at 2.51–3.39 Å, B–Sc 3.4 per nm² at 2.71–2.89 Å", "structure": {"cell_A": [[3.856, 7.713, 0.0], [-7.713, 7.713, 0.0], [0.0, 0.0, 38.4]], "symbols": "Sc Se Sc Se Sc Se Sc Se Sc Se Sc Se Sc Se Sc Se Sc Se Sc Se Sc Se Sc Se Sc Se Sc Se Sc Se Sc Se Sc Se Sc Se Sc Se Sc Se Sc Se Sc Se Sc Se Sc Se Sc Se Sc Se Sc Se Sc Se Sc Se Sc Se Pt Pt B Pt Pt B Pt Pt B Pt Pt B Pt Pt B Pt Pt B Pt Pt B Pt Pt B Pt Pt B Pt Pt B Pt Pt B Pt Pt B Pt Pt B Pt Pt B Pt Pt B Pt Pt B Pt Pt B Pt Pt B Pt Pt B Pt Pt B Pt Pt B Pt Pt B Pt Pt B Pt Pt B Pt Pt B Pt Pt B Pt Pt B Pt Pt B Pt Pt B Pt Pt B", "substrate_atoms": 60, "positions_from_the_learned_potential_A": [[-0.0, 11.56, 7.06], [-1.93, 5.77, 6.71], [-1.93, 5.77, 9.49], [-0.0, 11.56, 9.63], [-3.86, 3.86, 12.28], [-1.93, 5.78, 12.28], [-1.91, 5.79, 14.94], [-0.01, 11.57, 15.06], [-3.8, 3.84, 18.25], [-1.86, 5.76, 17.57], [-3.86, 7.7, 7.06], [-1.93, 9.63, 6.71], [-1.93, 9.63, 9.49], [-3.86, 7.7, 9.63], [-3.86, 7.71, 12.28], [-1.93, 9.64, 12.28], [-1.95, 9.65, 14.98], [-3.86, 7.7, 15.03], [-3.73, 7.56, 18.58], [-2.02, 9.66, 17.69], [-3.86, 11.56, 7.06], [-1.93, 13.49, 6.71], [-1.93, 13.49, 9.49], [-3.86, 11.56, 9.63], [-3.86, 11.57, 12.28], [-5.78, 5.78, 12.28], [-1.95, 13.5, 15.01], [-3.86, 11.57, 15.01], [-3.66, 11.65, 19.29], [-1.96, 13.5, 17.74], [-3.86, 15.42, 7.06], [-5.79, 9.63, 6.71], [-5.79, 9.63, 9.49], [-3.86, 15.42, 9.63], [0.0, 0.0, 12.28], [-5.78, 9.64, 12.28], [-5.77, 9.63, 15.02], [-7.71, 7.72, 15.01], [3.69, 7.75, 18.6], [-5.77, 9.54, 17.71], [-0.0, 3.85, 7.06], [1.93, 5.77, 6.71], [1.93, 5.77, 9.49], [-0.0, 3.85, 9.63], [0.0, 3.86, 12.28], [1.93, 5.78, 12.28], [1.93, 5.79, 14.96], [0.02, 3.86, 15.02], [0.25, 3.9, 18.57], [1.94, 5.85, 17.62], [-0.0, 7.7, 7.06], [1.93, 9.63, 6.71], [1.93, 9.63, 9.49], [-0.0, 7.7, 9.63], [0.0, 7.71, 12.28], [-1.93, 1.93, 12.28], [-1.91, 1.93, 14.94], [-0.0, 7.74, 15.02], [-0.06, 7.74, 18.59], [-1.86, 1.97, 17.6], [-2.93, 9.7, 31.69], [-5.47, 10.99, 31.68], [0.3, 7.76, 31.52], [-1.59, 7.1, 31.06], [0.9, 5.84, 31.08], [-4.84, 9.05, 31.21], [-3.59, 8.42, 29.23], [-6.08, 9.68, 29.23], [-0.34, 6.47, 29.29], [-2.2, 5.81, 28.38], [0.24, 4.56, 28.38], [-5.48, 7.76, 28.42], [-2.97, 9.66, 26.72], [-5.41, 11.0, 26.71], [0.31, 7.76, 26.68], [-1.56, 7.14, 25.79], [0.89, 5.81, 25.8], [-4.83, 9.05, 25.83], [-3.59, 8.39, 24.12], [-6.07, 9.65, 24.13], [-0.3, 6.5, 24.08], [-2.21, 5.83, 23.29], [0.27, 4.55, 23.31], [-5.51, 7.78, 23.31], [-3.37, 9.92, 21.47], [1.77, 3.56, 20.93], [-0.21, 8.1, 21.27], [-2.12, 7.41, 20.7], [0.35, 6.09, 20.71], [-5.27, 9.34, 20.93], [-1.64, 12.27, 31.69], [-4.18, 13.56, 31.68], [-2.27, 2.61, 31.52], [-0.3, 9.67, 31.06], [2.18, 8.41, 31.08], [-3.55, 11.63, 31.21], [-2.31, 10.99, 29.23], [-4.79, 12.25, 29.23], [0.95, 9.04, 29.29], [-0.92, 8.38, 28.38], [1.52, 7.13, 28.38], [-4.19, 10.34, 28.42], [-1.68, 12.23, 26.72], [-4.13, 13.57, 26.71], [-2.26, 2.62, 26.68], [-0.27, 9.71, 25.79], [2.17, 8.38, 25.8], [-3.55, 11.62, 25.83], [-2.28, 10.96, 24.19], [-4.78, 12.23, 24.02], [0.98, 9.04, 24.07], [-0.9, 8.42, 23.21], [1.57, 7.12, 23.26], [-4.18, 10.29, 23.38], [-2.1, 12.42, 21.49], [-4.66, 13.79, 20.89], [-2.92, 2.92, 21.24], [-0.83, 10.01, 20.38], [1.68, 8.67, 20.66], [-4.17, 11.95, 21.97], [-4.21, 7.13, 31.69], [-6.75, 8.41, 31.68], [-0.99, 5.19, 31.52], [-2.87, 4.53, 31.06], [-0.39, 3.27, 31.08], [-6.12, 6.48, 31.21], [-4.88, 5.85, 29.23], [-3.51, 14.82, 29.23], [-1.62, 3.9, 29.29], [0.37, 10.95, 28.38], [-1.05, 1.99, 28.38], [-2.9, 12.91, 28.42], [-4.26, 7.09, 26.72], [-6.7, 8.43, 26.71], [-0.98, 5.19, 26.68], [-2.84, 4.57, 25.79], [-0.4, 3.24, 25.8], [-6.12, 6.48, 25.83], [-4.87, 5.87, 24.1], [-3.49, 14.82, 24.13], [-1.61, 3.87, 24.08], [0.38, 10.95, 23.21], [-0.99, 1.96, 23.28], [-2.89, 12.92, 23.37], [-4.72, 7.38, 21.31], [-7.2, 8.6, 21.01], [-1.54, 5.48, 21.37], [-3.44, 4.89, 20.6], [-0.94, 3.54, 20.84], [-6.55, 6.61, 20.92]], "relaxed_positions_A": [[-0.0, 11.56, 7.06], [-1.93, 5.77, 6.71], [-1.93, 5.77, 9.49], [-0.0, 11.56, 9.63], [-3.86, 3.86, 12.28], [-1.93, 5.78, 12.28], [-1.92, 5.78, 15.01], [-0.01, 11.56, 15.04], [-3.85, 3.77, 18.47], [-1.89, 5.76, 17.62], [-3.86, 7.7, 7.06], [-1.93, 9.63, 6.71], [-1.93, 9.63, 9.49], [-3.86, 7.7, 9.63], [-3.86, 7.71, 12.28], [-1.93, 9.64, 12.28], [-1.94, 9.64, 15.06], [-3.86, 7.7, 15.03], [-3.68, 7.61, 18.7], [-2.03, 9.65, 17.7], [-3.86, 11.56, 7.06], [-1.93, 13.49, 6.71], [-1.93, 13.49, 9.49], [-3.86, 11.56, 9.63], [-3.86, 11.57, 12.28], [-5.78, 5.78, 12.28], [-1.94, 13.49, 15.12], [-3.86, 11.56, 15.02], [-3.8, 11.66, 19.32], [-1.91, 13.52, 17.81], [-3.86, 15.42, 7.06], [-5.79, 9.63, 6.71], [-5.79, 9.63, 9.49], [-3.86, 15.42, 9.63], [0.0, 0.0, 12.28], [-5.78, 9.64, 12.28], [-5.77, 9.63, 15.13], [-7.7, 7.71, 15.02], [3.66, 7.8, 18.76], [-5.8, 9.57, 17.8], [-0.0, 3.85, 7.06], [1.93, 5.77, 6.71], [1.93, 5.77, 9.49], [-0.0, 3.85, 9.63], [0.0, 3.86, 12.28], [1.93, 5.78, 12.28], [1.96, 5.78, 15.05], [0.02, 3.85, 15.04], [0.11, 3.95, 18.46], [2.04, 5.81, 17.7], [-0.0, 7.7, 7.06], [1.93, 9.63, 6.71], [1.93, 9.63, 9.49], [-0.0, 7.7, 9.63], [0.0, 7.71, 12.28], [-1.93, 1.93, 12.28], [-1.91, 1.92, 15.0], [0.01, 7.71, 15.03], [-0.03, 7.79, 18.72], [-1.9, 1.97, 17.62], [-3.21, 9.77, 31.64], [-5.75, 11.06, 31.63], [0.01, 7.83, 31.47], [-1.87, 7.18, 31.01], [0.61, 5.91, 31.03], [-5.12, 9.13, 31.16], [-3.88, 8.49, 29.18], [-6.36, 9.75, 29.18], [-0.62, 6.54, 29.24], [-2.49, 5.88, 28.33], [-0.05, 4.63, 28.33], [-5.76, 7.84, 28.37], [-3.26, 9.73, 26.67], [-5.7, 11.07, 26.66], [0.02, 7.84, 26.63], [-1.84, 7.21, 25.75], [0.6, 5.88, 25.75], [-5.12, 9.12, 25.78], [-3.91, 8.49, 24.06], [-6.37, 9.68, 24.03], [-0.61, 6.58, 24.07], [-2.51, 5.88, 23.26], [-0.0, 4.7, 23.26], [-5.79, 7.82, 23.19], [-3.26, 9.74, 21.3], [1.97, 3.34, 21.21], [0.01, 7.86, 21.43], [-1.92, 7.22, 20.75], [0.57, 5.93, 20.67], [-5.15, 9.15, 20.83], [-1.93, 12.34, 31.64], [-4.47, 13.63, 31.63], [-2.56, 2.69, 31.47], [-0.59, 9.75, 31.01], [1.9, 8.48, 31.03], [-3.84, 11.7, 31.16], [-2.59, 11.06, 29.18], [-5.08, 12.33, 29.18], [0.66, 9.11, 29.24], [-1.2, 8.45, 28.33], [1.24, 7.2, 28.33], [-4.48, 10.41, 28.37], [-1.97, 12.3, 26.67], [-4.41, 13.64, 26.66], [-2.55, 2.69, 26.63], [-0.56, 9.78, 25.75], [1.89, 8.45, 25.75], [-3.83, 11.69, 25.78], [-2.6, 11.07, 24.12], [-5.08, 12.26, 24.06], [0.67, 9.12, 24.07], [-1.22, 8.45, 23.2], [1.27, 7.25, 23.21], [-4.52, 10.32, 23.19], [-1.98, 12.31, 21.34], [-4.49, 13.59, 21.23], [-2.58, 2.72, 21.43], [-0.57, 9.79, 20.63], [1.92, 8.5, 20.75], [-3.87, 11.67, 22.21], [-4.5, 7.2, 31.64], [-7.04, 8.49, 31.63], [-1.28, 5.26, 31.47], [-3.16, 4.61, 31.01], [-0.68, 3.34, 31.03], [-6.41, 6.56, 31.16], [-5.17, 5.92, 29.18], [-3.79, 14.9, 29.18], [-1.91, 3.97, 29.24], [0.08, 11.02, 28.33], [-1.33, 2.06, 28.33], [-3.19, 12.98, 28.37], [-4.54, 7.16, 26.67], [-6.98, 8.5, 26.66], [-1.26, 5.26, 26.63], [-3.13, 4.64, 25.75], [-0.68, 3.31, 25.75], [-6.41, 6.55, 25.78], [-5.17, 5.96, 24.04], [-3.79, 14.83, 24.06], [-1.9, 3.98, 24.06], [0.06, 11.0, 23.22], [-1.29, 2.1, 23.24], [-3.15, 13.02, 23.19], [-4.57, 7.2, 21.24], [-7.02, 8.43, 21.31], [-1.28, 5.3, 21.47], [-3.21, 4.66, 20.76], [-0.66, 3.39, 20.78], [-6.44, 6.48, 20.85]], "largest_force_eV_per_A": 0.073}, "notes_on_the_results": {"warnings": ["The joined cell has rearranged, moving an atom of Sc in ScSe by 1.6 Å and an atom of B in Pt₂B by 1.6 Å, and another search could end elsewhere.", "Alone, the slab of Pt₂B has rearranged, moving an atom of B by 2.0 Å. Its bare levels are that slab's, and the work is measured against it."]}, "run_times": ["structure search with the learned potential PET-MAD and D3 (150 atoms): 312 s on 16 vCPUs (AMD EPYC).", "r²SCAN+rVV10 relaxation of a slab in our DFT code, 3 runs (60 to 150 atoms): 33 to 1,154 s each on 16 vCPUs (AMD EPYC, Intel Xeon).", "r²SCAN+rVV10 single point of a slab in our DFT code, 3 runs (60 to 150 atoms): 27 to 403 s each on 16 vCPUs (AMD EPYC, Intel Xeon)."]}